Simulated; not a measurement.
{"material": "amorphous SiO₂/largely crystalline HfO₂ with an oxide layer of 75% Pr and 25% Gd", "family": "dipole layers between amorphous silica and largely crystalline hafnia", "design": {"dopant": "Pr", "codopant": "Gd", "share": 25}, "added_cations_1e14_per_cm2": {"Gd": 1.81, "Pr": 5.44}, "method": "Learned potentials made this structure. NEP89 quenched the two films, and PET-MAD relaxed them, and then, with every mass set to 25 u, melted the middle of the stack at 5000 K, held it at 3200 K for 4.5 ps, cooled it to 1400 K in 9 ps and then to 100 K, and relaxed it. r²SCAN in VASP at 420 eV (PAW, Γ point, dipole correction) then relaxed it for up to 12 steps, towards 0.12 eV/Å. Atoms tagged 0 stayed where the potentials put them, and those tagged 2 moved as one body. A threshold shift is the vacuum step of a blank, which is the same stack with a layer of HfO₂, less this stack's. The learned potential is poor for open 4f shells, so it melted Y in place of Gd, and only the DFT relaxation tells the two apart. There Gd is trivalent, with its 4f electrons held in the core, so their levels are left out of the gap. The learned potential is poor for open 4f shells, so it melted La in place of Pr, and only the DFT relaxation tells the two apart. There Pr is trivalent, with its 4f electrons held in the core, so their levels are left out of the gap. Our DFT code has no PAW file of Eu, Gd or Yb with 4f in the core, so VASP calculated these cells. The undoped ones are our DFT code's.", "check_against_measurements": "This method missed its check: for six elements, differences between mean shifts were 0.32 V off, where 0.25 was allowed and predicting no change gives 0.44. That supports a large change's direction, and not its size. The other quantities are unchecked. Measured with Gd alone, in other stacks: about −0.35 V from a cap of unknown dose, though +0.11 V without the gate's silicon overlayer (Caraveo-Frescas et al., Applied Physics Letters, 2012). No measured shift was compared for Pr.", "limits": "There is no silicon channel, gate metal or fixed charge, and the layer was put at the interface by hand. The potentials have no explicit long-range electrostatics. PET-MAD's energies favour large dipoles more than r²SCAN's do, so it probably exaggerates differences between layers. The slab's free faces can set its gap. The melt's height is fixed by an assumed volume for each oxide, which the added thickness mostly repeats.", "note": "This is one small glass. Its step scatters from glass to glass by 0.6 to 1.2 V, depending on the layer, so only the mean of many is a prediction. A state's shares are of its weight inside VASP's PAW spheres, and another division would give other shares.", "caution": "Some of these results are doubtful; see the notes after them.", "zero_of_the_shifts": "The blank only adds HfO₂ to HfO₂, which should shift nothing, yet its vacuum step lies 0.26 ± 0.05 V from that of the stack with no layer, for an unknown cause. So the zero of these shifts is unsure by about that much, and those from the blank were mostly more negative than the measured ones.", "threshold_shift_of_all_cells_V": {"mean": -0.551, "standard_error": 0.065, "cells": 128, "mean_from_the_stack_with_no_layer": -0.287}, "r2SCAN": {"vacuum_step_hafnia_less_silica_eV": -0.398, "slab_gap_eV": 4.172, "highest_filled_state_shares": {"O": 0.92, "Si": 0.0, "Hf": 0.03, "Gd": 0.01, "Pr": 0.03}, "lowest_empty_state_shares": {"O": 0.44, "Si": 0.25, "Hf": 0.07, "Gd": 0.12, "Pr": 0.12}, "threshold_shift_V": -1.247, "largest_force_left_eV_per_angstrom": 0.078, "dopants": {"Gd": {"effective_coordination_number": 5.28, "oxygen_bond_angstrom": 2.292, "share_of_its_oxygens_on_Si": 0.67, "share_of_its_oxygens_on_Hf": 0.22}, "Pr": {"effective_coordination_number": 6.0, "oxygen_bond_angstrom": 2.438, "share_of_its_oxygens_on_Si": 0.23, "share_of_its_oxygens_on_Hf": 0.77}}, "Si_O_Si_bridges": 43, "oxygens_on_one_Si": 10, "O_O_bonds": 0}, "structure_from_the_learned_potentials": {"cell_angstrom": [10.5, 10.5, 30.0], "elements": "O O O O O O Si Si Si O O O Si O Si Si Si Si O O O O O Si O O O Si O O Si O O O Si O O O Si O O Si O O O O O Si Si O Si O O O O O Si O O Si O Si O Si Si Si O O Si O O O O Hf Hf O Hf Hf O O Hf O O O Hf O O O O O O O Hf O Hf O O O O O Hf Hf O O O Hf Hf Hf O Hf O Hf O O O Hf O Hf O O O O O Hf O O O O O Hf O O Hf O Hf O O O Hf O O Hf Hf O O Gd Pr O O O Gd Pr O Pr O O Pr O Pr O Pr O O O", "tags": "11001100000011010001100001110101101101101100000100001011100001010101011112222112122221212122212121222122211211112112121221211112221211111111221211111111111111111111", "positions_angstrom": [[8.946, 1.11, 14.287], [2.283, 5.318, 10.468], [2.245, 6.961, 6.234], [9.739, 0.756, 5.448], [0.752, 1.092, 11.409], [6.118, 10.129, 10.909], [4.377, 3.445, 7.016], [8.325, 4.834, 6.796], [2.793, 5.748, 7.163], [3.972, 4.904, 6.384], [1.731, 2.239, 9.086], [9.006, 8.667, 5.776], [10.06, 10.42, 14.363], [9.786, 9.452, 15.639], [6.05, 4.673, 9.024], [5.629, 10.144, 12.479], [5.438, 9.182, 6.852], [8.047, 7.608, 6.573], [8.058, 1.578, 7.219], [2.858, 2.596, 11.449], [3.49, 7.483, 10.998], [2.16, 9.079, 7.985], [0.265, 2.458, 7.024], [9.608, 6.411, 8.807], [4.755, 3.789, 8.576], [7.107, 4.16, 10.138], [0.654, 5.837, 12.519], [0.79, 9.94, 11.677], [3.973, 8.956, 6.177], [7.258, 3.267, 12.917], [6.451, 1.424, 7.096], [5.466, 2.551, 11.116], [9.811, 4.194, 14.195], [10.213, 9.863, 7.655], [0.761, 5.241, 11.053], [0.477, 3.592, 11.105], [1.187, 9.284, 5.577], [5.189, 5.767, 9.962], [4.159, 1.678, 11.314], [9.506, 5.06, 7.909], [9.949, 5.862, 10.298], [0.44, 5.376, 14.074], [5.422, 9.258, 8.495], [1.712, 4.614, 7.635], [3.032, 2.526, 6.902], [6.487, 8.022, 6.446], [5.645, 2.652, 6.384], [3.614, 6.214, 10.019], [9.346, 2.083, 6.358], [3.34, 6.514, 8.475], [2.411, 8.58, 6.449], [6.914, 4.845, 7.643], [4.752, 8.828, 12.834], [8.411, 7.38, 8.182], [0.554, 9.36, 10.18], [8.251, 2.006, 11.0], [1.472, 2.357, 10.668], [0.404, 7.352, 8.578], [8.251, 6.157, 5.859], [1.647, 2.975, 7.657], [6.047, 0.08, 6.293], [3.318, 8.134, 12.464], [5.942, 1.275, 8.629], [7.024, 2.983, 11.297], [10.173, 9.781, 6.034], [5.376, 0.026, 9.51], [8.738, 3.546, 5.875], [3.947, 0.612, 10.081], [0.667, 8.96, 8.599], [0.94, 0.806, 14.478], [10.177, 9.709, 12.834], [2.211, 9.382, 12.287], [5.42, 3.57, 15.733], [2.038, 4.412, 23.02], [9.036, 4.406, 23.026], [0.287, 0.27, 22.728], [0.292, 6.995, 24.121], [3.945, 8.14, 20.389], [1.7, 6.448, 17.302], [7.29, 5.521, 22.741], [7.37, 8.449, 20.431], [7.29, 0.272, 22.735], [5.541, 5.852, 24.552], [0.271, 2.992, 22.537], [3.788, 1.742, 24.121], [9.097, 9.47, 20.935], [2.037, 0.602, 24.538], [3.014, 7.28, 13.763], [5.535, 3.04, 24.505], [2.078, 4.097, 20.759], [2.047, 8.295, 24.484], [3.806, 8.244, 22.533], [0.283, 1.744, 24.12], [5.027, 0.941, 15.997], [3.797, 6.998, 24.12], [3.925, 1.431, 18.72], [9.042, 8.293, 24.498], [0.259, 4.015, 18.697], [2.043, 5.856, 24.544], [2.03, 3.042, 24.487], [5.542, 9.657, 23.016], [0.129, 8.178, 20.371], [9.038, 0.597, 24.546], [3.791, 0.272, 22.726], [5.547, 8.294, 24.496], [7.221, 2.914, 20.341], [5.525, 0.305, 19.288], [5.541, 4.406, 23.029], [1.965, 8.967, 16.353], [3.659, 2.653, 20.479], [2.524, 1.492, 16.426], [5.414, 5.455, 19.153], [5.533, 0.597, 24.544], [2.026, 8.99, 20.702], [9.066, 4.146, 20.862], [7.286, 1.744, 24.128], [5.604, 4.24, 20.901], [9.038, 9.656, 23.019], [7.359, 4.565, 18.868], [9.045, 5.85, 24.55], [3.796, 2.993, 22.54], [0.041, 8.883, 18.48], [3.794, 5.519, 22.736], [0.262, 7.793, 16.617], [5.464, 5.886, 17.216], [6.704, 1.839, 18.602], [3.51, 6.407, 19.517], [9.029, 3.04, 24.504], [7.284, 2.99, 22.543], [2.04, 9.661, 23.013], [8.898, 1.722, 20.119], [0.288, 5.518, 22.735], [2.087, 5.107, 18.811], [8.764, 7.045, 20.246], [0.218, 2.606, 20.237], [1.94, 1.531, 20.435], [5.497, 1.653, 20.806], [4.102, 9.319, 18.833], [4.154, 2.559, 16.985], [4.036, 3.92, 18.887], [0.286, 8.243, 22.535], [7.294, 6.997, 24.127], [9.321, 5.451, 19.2], [7.296, 8.242, 22.538], [0.123, 6.697, 14.934], [9.428, 2.508, 12.699], [3.098, 10.337, 14.912], [0.276, 1.517, 18.262], [8.239, 2.668, 16.374], [4.402, 0.818, 12.676], [6.72, 1.806, 14.79], [7.42, 4.787, 16.348], [0.65, 6.334, 19.794], [0.665, 2.898, 16.127], [9.222, 6.268, 17.371], [5.548, 9.496, 20.946], [3.326, 5.967, 15.694], [7.143, 9.615, 18.815], [8.676, 0.712, 17.887], [1.77, 4.615, 14.618], [1.998, 10.431, 18.392], [5.846, 7.103, 20.196], [2.568, 4.006, 17.009], [6.689, 10.488, 13.567]]}, "structure_after_r2SCAN": {"cell_angstrom": [10.5, 10.5, 30.0], "elements": "O O O O O O Si Si Si O O O Si O Si Si Si Si O O O O O Si O O O Si O O Si O O O Si O O O Si O O Si O O O O O Si Si O Si O O O O O Si O O Si O Si O Si Si Si O O Si O O O O Hf Hf O Hf Hf O O Hf O O O Hf O O O O O O O Hf O Hf O O O O O Hf Hf O O O Hf Hf Hf O Hf O Hf O O O Hf O Hf O O O O O Hf O O O O O Hf O O Hf O Hf O O O Hf O O Hf Hf O O Gd Pr O O O Gd Pr O Pr O O Pr O Pr O Pr O O O", "tags": "11001100000011010001100001110101101101101100000100001011100001010101011112222112122221212122212121222122211211112112121221211112221211111111221211111111111111111111", "positions_angstrom": [[8.987, 1.103, 14.091], [2.342, 5.373, 10.479], [2.245, 6.961, 6.234], [9.739, 0.756, 5.448], [0.909, 1.101, 11.405], [6.195, 10.123, 10.878], [4.377, 3.445, 7.016], [8.325, 4.834, 6.796], [2.793, 5.748, 7.163], [3.972, 4.904, 6.384], [1.731, 2.239, 9.086], [9.006, 8.667, 5.776], [10.176, 10.526, 14.28], [9.963, 9.633, 15.617], [6.05, 4.673, 9.024], [5.735, 10.144, 12.457], [5.438, 9.182, 6.852], [8.047, 7.608, 6.573], [8.058, 1.578, 7.219], [2.993, 2.666, 11.4], [3.578, 7.586, 10.903], [2.16, 9.079, 7.985], [0.265, 2.458, 7.024], [9.608, 6.411, 8.807], [4.755, 3.789, 8.576], [7.155, 4.208, 10.109], [0.659, 5.901, 12.459], [0.898, 9.96, 11.655], [3.973, 8.956, 6.177], [7.37, 3.378, 12.886], [6.451, 1.424, 7.096], [5.619, 2.538, 11.092], [9.808, 4.475, 14.282], [10.213, 9.863, 7.655], [0.815, 5.273, 11.025], [0.598, 3.621, 11.104], [1.187, 9.284, 5.577], [5.215, 5.779, 9.948], [4.28, 1.72, 11.289], [9.506, 5.06, 7.909], [9.975, 5.836, 10.272], [0.539, 5.554, 14.046], [5.422, 9.258, 8.495], [1.712, 4.614, 7.635], [3.032, 2.526, 6.902], [6.487, 8.022, 6.446], [5.645, 2.652, 6.384], [3.655, 6.261, 10.011], [9.346, 2.083, 6.358], [3.34, 6.514, 8.475], [2.411, 8.58, 6.449], [6.914, 4.845, 7.643], [4.825, 8.858, 12.815], [8.411, 7.38, 8.182], [0.596, 9.367, 10.174], [8.434, 2.13, 10.995], [1.579, 2.38, 10.674], [0.404, 7.352, 8.578], [8.251, 6.157, 5.859], [1.647, 2.975, 7.657], [6.047, 0.08, 6.293], [3.413, 8.15, 12.407], [5.942, 1.275, 8.629], [7.159, 3.046, 11.278], [10.173, 9.781, 6.034], [5.409, 0.017, 9.511], [8.738, 3.546, 5.875], [4.0, 0.627, 10.094], [0.667, 8.96, 8.599], [0.984, 1.034, 14.341], [10.324, 9.702, 12.827], [2.329, 9.418, 12.26], [5.613, 3.633, 15.572], [2.353, 4.45, 22.702], [9.35, 4.444, 22.708], [0.601, 0.309, 22.411], [0.607, 7.034, 23.804], [4.273, 8.19, 20.083], [2.047, 6.589, 17.051], [7.604, 5.559, 22.424], [7.673, 8.495, 20.136], [7.604, 0.31, 22.418], [5.856, 5.89, 24.235], [0.586, 3.03, 22.22], [4.103, 1.781, 23.803], [9.395, 9.518, 20.635], [2.351, 0.641, 24.221], [3.136, 7.161, 13.598], [5.85, 3.078, 24.188], [2.399, 4.168, 20.46], [2.362, 8.334, 24.167], [4.12, 8.283, 22.215], [0.598, 1.782, 23.803], [5.153, 0.98, 15.857], [4.111, 7.036, 23.803], [4.204, 1.476, 18.499], [9.357, 8.331, 24.181], [0.558, 4.093, 18.418], [2.357, 5.894, 24.227], [2.345, 3.08, 24.17], [5.857, 9.696, 22.699], [0.424, 8.227, 20.114], [9.353, 0.636, 24.228], [4.106, 0.31, 22.409], [5.861, 8.332, 24.178], [7.511, 2.94, 20.038], [5.827, 0.343, 18.978], [5.856, 4.445, 22.711], [2.18, 9.147, 16.159], [3.982, 2.711, 20.201], [2.688, 1.632, 16.275], [5.736, 5.508, 18.854], [5.848, 0.635, 24.226], [2.34, 9.041, 20.39], [9.378, 4.196, 20.567], [7.6, 1.782, 23.81], [5.92, 4.291, 20.601], [9.352, 9.695, 22.701], [7.664, 4.61, 18.572], [9.36, 5.888, 24.232], [4.111, 3.031, 22.222], [0.327, 9.001, 18.266], [4.108, 5.558, 22.418], [0.592, 7.927, 16.465], [5.766, 5.978, 16.936], [7.012, 1.857, 18.306], [3.841, 6.441, 19.262], [9.344, 3.079, 24.186], [7.599, 3.029, 22.225], [2.355, 9.7, 22.695], [9.187, 1.777, 19.891], [0.603, 5.556, 22.418], [2.379, 5.216, 18.579], [9.074, 7.109, 19.954], [0.513, 2.66, 19.964], [2.25, 1.614, 20.203], [5.819, 1.697, 20.502], [4.411, 9.362, 18.537], [4.349, 2.648, 16.816], [4.387, 3.954, 18.608], [0.601, 8.281, 22.218], [7.609, 7.036, 23.81], [9.607, 5.499, 18.952], [7.61, 8.28, 22.22], [0.316, 6.964, 14.761], [9.576, 2.684, 12.76], [3.202, 10.555, 14.738], [0.572, 1.591, 18.1], [8.632, 2.688, 16.211], [4.532, 0.858, 12.648], [6.876, 1.828, 14.737], [7.804, 4.861, 16.096], [0.939, 6.403, 19.503], [0.824, 3.043, 16.083], [9.506, 6.278, 17.119], [5.859, 9.55, 20.636], [3.672, 5.915, 15.491], [7.438, 9.641, 18.522], [9.014, 0.702, 17.69], [1.83, 4.7, 14.522], [2.295, 10.512, 18.225], [6.163, 7.17, 19.857], [2.836, 4.124, 16.828], [6.8, 10.455, 13.533]]}, "notes_on_the_results": {"known_limit": "Where our DFT code holds a lanthanide's 4f shell in the core, it uses pslibrary's PAW files with an added f projector. That projector was set by agreement with VASP, so a repeat in VASP isn't wholly independent. "}, "run_times": ["melt and quench of 2 cells with the learned potential PET-MAD, 64 runs (164 atoms): 1,934 to 5,823 s each on 4 vCPUs (AMD EPYC, Intel Xeon).", "r²SCAN relaxation in VASP, 128 runs (164 atoms): 898 to 4,539 s each on 16 vCPUs (AMD EPYC, Intel Xeon).", "HSE06 single point in VASP, 4 runs (164 atoms): 1,324 to 2,390 s each on 16 vCPUs (AMD EPYC, Intel Xeon)."]}